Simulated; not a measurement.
{"formula": "C12H12CuN2O2S", "space_group": "P-1", "property": "electric field gradients and quadrupole couplings", "method": {"name": "r²SCAN+rVV10", "program": "dft", "known_error": "In our tests on 74 crystals, none a known magnet or with a U, 83 quadrupole couplings lay typically 10% from the measured ones, but small ones can be far off, and in four salts with nearly degenerate d orbitals Fe's Mössbauer splittings were mostly 1.6 to 3 times too large."}, "notes": ["The gradients are for atoms at rest. Vzz is the tensor's principal value of largest size. A coupling is the size of eQVzz/h, for the isotope's tabulated quadrupole moment Q (Stone, IAEA, INDC(NDS)-0833, 2021). A site's number counts its element's sites in the structure's order.", "The gradients are those of the magnetic state, whose order, uneven filling of the orbitals or slight distortion can give a site a gradient or an asymmetry that the structure's symmetry forbids. Where it makes a site's atoms differ, the largest is given. An NQR line leaves out the hyperfine field of that order, which would split it.", "Our tests had no ²H, and no ¹⁴N in a molecule. Where water or a CH₃, NH₃ or NH₄ group turns, a measured coupling is an average, and can be far smaller.", "The remaining notes are on the crystal's structure and ground state.", "r²SCAN binds monovalent Cu in oxides too weakly against divalent Cu and the metal, by about 0.1 eV for each Cu atom in our test against measurement. So it makes Cu₂O unstable against CuO and Cu, though the real one is stable.", "Without a U, the gap in r²SCAN+rVV10 of a compound with moments on an open d shell can be several times too narrow.", "r²SCAN+rVV10 can choose the wrong magnetic order, or give one to a crystal that really has none."], "caution": "Some of these results are doubtful; see the notes after them.", "structure": {"cell": {"a": 7.216, "b": 7.85, "c": 11.735, "alpha": 76.93, "beta": 71.49, "gamma": 80.91}, "sites": [["N", "2i", 0.1193, 0.0856, 0.2071], ["N", "2i", 0.2484, 0.7597, 0.6609], ["H", "2i", 0.0532, 0.4427, 0.8], ["H", "2i", 0.0605, 0.4602, 0.5981], ["H", "2i", 0.1316, 0.579, 0.9804], ["H", "2i", 0.2131, 0.3221, 0.2004], ["H", "2i", 0.2226, 0.3166, 0.5033], ["H", "2i", 0.2883, 0.3658, 0.6261], ["H", "2i", 0.3039, 0.8393, 0.8647], ["H", "2i", 0.3761, 0.8212, 0.3453], ["H", "2i", 0.3993, 0.3613, 0.9792], ["H", "2i", 0.4282, 1.046, 0.3109], ["H", "2i", 0.4033, 0.1321, 0.8629], ["H", "2i", 0.4577, 0.9073, 0.4465], ["Cu", "2i", 0.0423, 0.9213, 0.6202], ["C", "2i", 0.0211, 0.805, 0.2113], ["C", "2i", 0.0258, 0.6713, 0.1515], ["C", "2i", 0.1225, 0.9559, 0.1466], ["C", "2i", 0.1297, 0.6849, 0.0263], ["C", "2i", 0.1673, 0.3445, 0.5954], ["C", "2i", 0.2159, 0.2245, 0.1475], ["C", "2i", 0.2247, 0.9679, 0.0201], ["C", "2i", 0.2259, 0.8295, 0.9611], ["C", "2i", 0.3213, 0.2458, 0.0233], ["C", "2i", 0.3238, 0.1186, 0.9596], ["C", "2i", 0.3666, 0.9381, 0.3843], ["C", "2i", 0.3717, 0.6582, 0.6897], ["O", "2i", 0.0742, 0.1924, 0.67], ["O", "2i", 0.1723, 0.9892, 0.448], ["S", "2i", 0.46, 0.4823, 0.2701]], "relaxed_in": "r²SCAN+rVV10", "starting_structure": "a measured one from the Crystallography Open Database"}, "values": {"sites": {"N1": {"Vzz_1e21_V_per_m2": -5.7, "asymmetry": 0.08, "isotope": "14N", "quadrupole_coupling_size_MHz": 2.81, "highest_NQR_line_MHz": 2.16}, "N2": {"Vzz_1e21_V_per_m2": -1.75, "asymmetry": 0.16, "isotope": "14N", "quadrupole_coupling_size_MHz": 0.863, "highest_NQR_line_MHz": 0.682}, "H1": {"Vzz_1e21_V_per_m2": 2.85, "asymmetry": 0.09, "isotope": "2H", "quadrupole_coupling_size_MHz": 0.197, "highest_NQR_line_MHz": 0.152}, "H2": {"Vzz_1e21_V_per_m2": 2.69, "asymmetry": 0.09, "isotope": "2H", "quadrupole_coupling_size_MHz": 0.186, "highest_NQR_line_MHz": 0.144}, "H3": {"Vzz_1e21_V_per_m2": 2.89, "asymmetry": 0.05, "isotope": "2H", "quadrupole_coupling_size_MHz": 0.199, "highest_NQR_line_MHz": 0.152}, "H4": {"Vzz_1e21_V_per_m2": 2.74, "asymmetry": 0.08, "isotope": "2H", "quadrupole_coupling_size_MHz": 0.19, "highest_NQR_line_MHz": 0.146}, "H5": {"Vzz_1e21_V_per_m2": 2.72, "asymmetry": 0.08, "isotope": "2H", "quadrupole_coupling_size_MHz": 0.188, "highest_NQR_line_MHz": 0.145}, "H6": {"Vzz_1e21_V_per_m2": 2.65, "asymmetry": 0.09, "isotope": "2H", "quadrupole_coupling_size_MHz": 0.183, "highest_NQR_line_MHz": 0.141}, "H7": {"Vzz_1e21_V_per_m2": 2.87, "asymmetry": 0.08, "isotope": "2H", "quadrupole_coupling_size_MHz": 0.199, "highest_NQR_line_MHz": 0.153}, "H8": {"Vzz_1e21_V_per_m2": 2.63, "asymmetry": 0.08, "isotope": "2H", "quadrupole_coupling_size_MHz": 0.182, "highest_NQR_line_MHz": 0.14}, "H9": {"Vzz_1e21_V_per_m2": 2.84, "asymmetry": 0.05, "isotope": "2H", "quadrupole_coupling_size_MHz": 0.196, "highest_NQR_line_MHz": 0.15}, "H10": {"Vzz_1e21_V_per_m2": 2.71, "asymmetry": 0.08, "isotope": "2H", "quadrupole_coupling_size_MHz": 0.187, "highest_NQR_line_MHz": 0.144}, "H11": {"Vzz_1e21_V_per_m2": 2.82, "asymmetry": 0.04, "isotope": "2H", "quadrupole_coupling_size_MHz": 0.195, "highest_NQR_line_MHz": 0.148}, "H12": {"Vzz_1e21_V_per_m2": 2.72, "asymmetry": 0.08, "isotope": "2H", "quadrupole_coupling_size_MHz": 0.188, "highest_NQR_line_MHz": 0.145}, "Cu": {"Vzz_1e21_V_per_m2": -8.48, "asymmetry": 0.56, "Vzz_axis": "at 75° to its shortest bond (to N)", "isotope": "63Cu", "quadrupole_coupling_size_MHz": 45.1, "highest_NQR_line_MHz": 23.7}, "C1": {"Vzz_1e21_V_per_m2": -3.24, "asymmetry": 0.24}, "C2": {"Vzz_1e21_V_per_m2": 2.0, "asymmetry": 0.15}, "C3": {"Vzz_1e21_V_per_m2": -2.0, "asymmetry": 0.55}, "C4": {"Vzz_1e21_V_per_m2": 2.99, "asymmetry": 0.27}, "C5": {"Vzz_1e21_V_per_m2": 5.11, "asymmetry": 0.12}, "C6": {"Vzz_1e21_V_per_m2": 3.14, "asymmetry": 0.78}, "C7": {"Vzz_1e21_V_per_m2": 2.73, "asymmetry": 0.27}, "C8": {"Vzz_1e21_V_per_m2": 2.37, "asymmetry": 0.36}, "C9": {"Vzz_1e21_V_per_m2": 2.97, "asymmetry": 0.17}, "C10": {"Vzz_1e21_V_per_m2": 3.78, "asymmetry": 0.19}, "C11": {"Vzz_1e21_V_per_m2": 3.53, "asymmetry": 0.06}, "C12": {"Vzz_1e21_V_per_m2": -3.18, "asymmetry": 0.06}, "O1": {"Vzz_1e21_V_per_m2": 16.9, "asymmetry": 0.73, "isotope": "17O", "quadrupole_coupling_size_MHz": 10.5, "highest_NQR_line_MHz": 2.9}, "O2": {"Vzz_1e21_V_per_m2": -14.8, "asymmetry": 0.85, "isotope": "17O", "quadrupole_coupling_size_MHz": 9.18, "highest_NQR_line_MHz": 2.49}, "S": {"Vzz_1e21_V_per_m2": 21.1, "asymmetry": 0.05, "isotope": "33S", "quadrupole_coupling_size_MHz": 35.4, "highest_NQR_line_MHz": 17.7}}}, "ground_state": {"method": "r²SCAN+rVV10", "program": "dft", "energy_above_hull_meV_per_atom": 250, "magnetic_order": "antiferromagnetic"}, "notes_on_the_results": {"notes": ["By Löwdin's projections, Cu's d orbitals hold 9.30 electrons, and dxy + dx²−y² − (dxz + dyz)/2 − dz² is −0.56, with z along the axis of Vzz. These counts move charge from anions to cations, so they compare only between sites with like neighbours, and to about 0.03 electron. A positive imbalance makes Vzz more positive, but uneven p orbitals, which aren't counted, often outweigh it.", "Where the asymmetry is near 1, Vzz's sign and axis say little.", "The remaining notes are on the crystal's structure and ground state.", "Its volume ends 7% smaller than in the measured structure from which it began. The calculation leaves out thermal and zero-point expansion."]}, "run_times": {"this_property": ["r²SCAN+rVV10 single point with electric field gradients (60 atoms, 75 k-points, spin-polarised): 4.5 min on 16 vCPUs (Intel Xeon).", "r²SCAN+rVV10 single point (60 atoms, 75 k-points, spin-polarised): 9.8 min on 16 vCPUs (Intel Xeon).", "Together these used 3.8 vCPU-hours."]}}